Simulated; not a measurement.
{"material": "amorphous SiO₂/largely crystalline HfO₂ with an oxide layer of 50% Ba and 50% Ca", "family": "dipole layers between amorphous silica and largely crystalline hafnia", "design": {"dopant": "Ca", "codopant": "Ba", "share": 50}, "added_cations_1e14_per_cm2": {"Ba": 3.63, "Ca": 3.63}, "method": "Learned potentials made this structure. NEP89 quenched the two films, and PET-MAD relaxed them, and then, with every mass set to 25 u, melted the middle of the stack at 5000 K, held it at 3200 K for 4.5 ps, cooled it to 1400 K in 9 ps and then to 100 K, and relaxed it. r²SCAN at 500 eV (PAW, Γ point, dipole correction) then relaxed it for up to 12 steps, towards 0.12 eV/Å. Atoms tagged 0 stayed where the potentials put them, and those tagged 2 moved as one body. The undoped stacks' and crystalline oxides' values were calculated beforehand in the DFT code, with the same PAW files. A threshold shift is the vacuum step of a blank, which is the same stack with a layer of HfO₂, less this stack's.", "check_against_measurements": "This method missed its check: for six elements, differences between mean shifts were 0.32 V off, where 0.25 was allowed and predicting no change gives 0.44. That supports a large change's direction, and not its size. The other quantities are unchecked. No measured shift was compared for Ba. No measured shift was compared for Ca.", "limits": "There is no silicon channel, gate metal or fixed charge, and the layer was put at the interface by hand. The potentials have no explicit long-range electrostatics. PET-MAD's energies favour large dipoles more than r²SCAN's do, so it probably exaggerates differences between layers. The slab's free faces can set its gap. The melt's height is fixed by an assumed volume for each oxide, which the added thickness mostly repeats.", "note": "This is one small glass. Its step scatters from glass to glass by 0.6 to 1.2 V, depending on the layer, so only the mean of many is a prediction. A state's shares are as the DFT code divides it among the atoms, and another division would give other shares.", "zero_of_the_shifts": "The blank only adds HfO₂ to HfO₂, which should shift nothing, yet its vacuum step lies 0.26 ± 0.05 V from that of the stack with no layer, for an unknown cause. So the zero of these shifts is unsure by about that much, and those from the blank were mostly more negative than the measured ones.", "threshold_shift_of_all_cells_V": {"mean": -1.093, "standard_error": 0.077, "cells": 128, "mean_from_the_stack_with_no_layer": -0.828}, "r2SCAN": {"vacuum_step_hafnia_less_silica_eV": -0.753, "slab_gap_eV": 3.038, "highest_filled_state_shares": {"O": 0.88, "Si": 0.0, "Hf": 0.0, "Ca": 0.04, "Ba": 0.08}, "lowest_empty_state_shares": {"O": 0.4, "Si": 0.0, "Hf": 0.6, "Ca": 0.0, "Ba": 0.0}, "threshold_shift_V": -0.869, "largest_force_left_eV_per_angstrom": 0.656, "dopants": {"Ba": {"effective_coordination_number": 5.15, "oxygen_bond_angstrom": 2.693, "share_of_its_oxygens_on_Si": 0.36, "share_of_its_oxygens_on_Hf": 0.64}, "Ca": {"effective_coordination_number": 4.29, "oxygen_bond_angstrom": 2.339, "share_of_its_oxygens_on_Si": 0.29, "share_of_its_oxygens_on_Hf": 0.64}}, "Si_O_Si_bridges": 45, "oxygens_on_one_Si": 6, "O_O_bonds": 0}, "structure_from_the_learned_potentials": {"cell_angstrom": [10.5, 10.5, 29.0], "elements": "O Si O Si O O O Si Si Si Si O O O O O O O Si O O O O O O O O Si Si O O O Si Si Si Si O O O O O Si O Si Si O O Si O O O Si Si Si O O Si O O O O O O O O O O Si Si O O Si O O O O Hf O Hf O Hf O O O O O O O Hf O O O O Hf O Hf Hf Hf Hf Hf O O O O O O O O Hf Hf O O O O O O O O Hf Hf O O Hf O Hf O O Hf O Hf O Hf O O Hf O Hf O Hf Hf O Hf O O O Ca Ba O O Ca O O O Ba Ca Ca Ba O O Ba", "tags": "1110001101110111100011001101110100101100111100011110000000010000010000011221121111111212211212212211222212111121112221121222222221121121221211221111111111111111", "positions_angstrom": [[8.468, 0.213, 12.724], [4.476, 5.176, 12.515], [8.219, 1.012, 10.224], [8.991, 2.382, 6.313], [5.299, 9.043, 7.212], [9.316, 6.219, 5.227], [1.902, 2.446, 12.236], [9.795, 10.486, 13.68], [4.609, 7.704, 7.795], [1.906, 3.839, 11.458], [5.45, 2.549, 10.959], [1.979, 0.538, 10.501], [9.418, 9.768, 7.574], [9.821, 1.191, 14.771], [6.896, 5.742, 9.67], [2.22, 8.482, 11.368], [4.303, 5.198, 9.482], [3.86, 3.095, 8.1], [1.38, 1.75, 6.672], [6.755, 5.609, 5.219], [2.932, 4.875, 12.163], [4.874, 7.675, 9.402], [10.026, 8.776, 5.226], [5.055, 3.831, 5.96], [6.387, 2.744, 9.626], [9.626, 9.107, 14.46], [8.08, 2.36, 7.667], [5.414, 6.232, 10.016], [0.038, 5.73, 10.826], [1.248, 6.428, 9.971], [10.437, 7.407, 7.425], [6.256, 1.508, 11.923], [5.292, 5.45, 5.893], [2.692, 6.386, 6.244], [2.885, 1.248, 9.379], [8.342, 5.941, 8.853], [5.157, 6.417, 11.623], [9.402, 5.249, 9.799], [0.071, 2.704, 6.585], [8.96, 0.892, 5.608], [2.141, 3.849, 9.815], [1.975, 0.797, 12.128], [0.422, 4.445, 11.692], [0.932, 7.895, 10.742], [9.948, 10.167, 6.076], [8.339, 5.241, 7.412], [8.464, 3.611, 5.394], [7.401, 1.635, 8.958], [6.59, 9.494, 11.355], [3.35, 0.287, 12.741], [5.323, 3.86, 11.946], [4.161, 2.634, 6.578], [5.199, 0.071, 7.727], [8.218, 5.172, 5.793], [0.951, 0.298, 6.074], [2.693, 2.35, 5.906], [10.4, 7.28, 5.794], [2.547, 5.174, 7.337], [3.906, 0.121, 8.705], [10.488, 8.762, 9.714], [8.208, 7.57, 8.694], [5.4, 6.366, 7.26], [3.919, 6.022, 5.21], [6.625, 0.3, 8.435], [1.715, 1.569, 8.235], [4.012, 2.015, 10.406], [4.995, 1.237, 6.601], [9.597, 8.398, 8.424], [3.162, 4.442, 8.665], [3.12, 7.67, 7.138], [1.366, 6.71, 5.392], [7.4, 0.358, 11.516], [8.085, 4.69, 18.37], [1.846, 9.686, 23.786], [1.847, 6.188, 23.79], [0.314, 4.471, 18.074], [4.16, 4.367, 19.642], [1.844, 2.686, 23.786], [9.562, 0.863, 19.645], [0.006, 6.183, 20.094], [6.818, 2.796, 18.399], [2.986, 2.738, 19.999], [1.4, 2.804, 16.191], [5.427, 6.136, 20.089], [10.396, 1.476, 17.892], [4.251, 4.439, 21.777], [7.111, 6.35, 16.235], [9.5, 4.444, 21.775], [2.996, 7.937, 23.362], [4.923, 9.652, 20.013], [0.256, 9.732, 20.171], [9.504, 7.936, 21.777], [3.005, 4.021, 17.858], [2.993, 0.937, 23.359], [6.772, 0.939, 21.973], [1.64, 2.561, 18.441], [0.41, 9.686, 22.257], [5.661, 6.188, 22.261], [4.081, 7.806, 19.591], [9.561, 8.089, 19.556], [9.497, 0.943, 21.774], [1.526, 4.439, 21.972], [9.537, 9.69, 23.725], [9.535, 2.691, 23.726], [7.852, 7.323, 19.041], [9.539, 6.188, 23.732], [10.44, 7.477, 17.807], [2.344, 6.035, 16.317], [1.603, 6.294, 18.195], [9.56, 4.33, 19.657], [6.776, 4.44, 21.971], [4.649, 5.541, 14.057], [0.324, 2.705, 20.118], [5.091, 7.591, 17.853], [4.247, 0.938, 21.776], [7.098, 6.188, 23.789], [4.288, 9.689, 23.734], [5.577, 1.222, 18.098], [9.772, 2.557, 16.118], [8.242, 0.939, 23.358], [4.301, 2.874, 15.306], [4.288, 6.186, 23.73], [8.247, 7.937, 23.361], [1.531, 7.938, 21.97], [2.993, 4.436, 23.36], [7.094, 2.69, 23.788], [6.778, 7.937, 21.972], [5.657, 2.689, 22.26], [7.097, 9.687, 23.787], [4.227, 1.039, 19.569], [2.434, 8.113, 18.56], [5.659, 9.687, 22.261], [8.299, 2.497, 19.718], [8.548, 9.864, 18.947], [0.408, 2.689, 22.257], [7.824, 2.255, 16.749], [8.245, 4.439, 23.36], [1.522, 0.938, 21.97], [2.893, 4.044, 15.877], [0.41, 6.189, 22.261], [5.522, 2.736, 20.15], [6.544, 6.176, 18.13], [4.253, 7.944, 21.779], [4.284, 2.688, 23.729], [9.256, 4.195, 15.257], [9.283, 5.926, 16.544], [6.772, 9.638, 17.132], [10.225, 7.094, 11.686], [2.661, 0.856, 18.336], [4.303, 0.412, 14.74], [2.895, 5.948, 19.722], [0.625, 0.171, 12.758], [5.833, 9.154, 14.812], [6.629, 3.888, 14.842], [4.236, 7.604, 15.587], [4.248, 9.299, 11.275], [1.09, 9.691, 16.661], [3.112, 9.404, 15.625], [5.534, 4.357, 18.032], [7.476, 8.036, 13.412]]}, "structure_after_r2SCAN": {"cell_angstrom": [10.5, 10.5, 29.0], "elements": "O Si O Si O O O Si Si Si Si O O O O O O O Si O O O O O O O O Si Si O O O Si Si Si Si O O O O O Si O Si Si O O Si O O O Si Si Si O O Si O O O O O O O O O O Si Si O O Si O O O O Hf O Hf O Hf O O O O O O O Hf O O O O Hf O Hf Hf Hf Hf Hf O O O O O O O O Hf Hf O O O O O O O O Hf Hf O O Hf O Hf O O Hf O Hf O Hf O O Hf O Hf O Hf Hf O Hf O O O Ca Ba O O Ca O O O Ba Ca Ca Ba O O Ba", "tags": "1110001101110111100011001101110100101100111100011110000000010000010000011221121111111212211212212211222212111121112221121222222221121121221211221111111111111111", "positions_angstrom": [[8.407, 0.351, 12.772], [4.52, 4.992, 12.43], [8.227, 1.019, 10.219], [8.991, 2.382, 6.313], [5.299, 9.043, 7.212], [9.316, 6.219, 5.227], [1.473, 2.296, 12.022], [9.809, 10.277, 13.482], [4.609, 7.704, 7.795], [1.806, 3.737, 11.404], [5.389, 2.439, 10.866], [1.948, 0.394, 10.402], [9.418, 9.768, 7.574], [10.354, 0.808, 14.605], [6.915, 5.747, 9.72], [2.281, 8.49, 11.453], [4.322, 5.15, 9.49], [3.86, 3.095, 8.1], [1.38, 1.75, 6.672], [6.755, 5.609, 5.219], [2.973, 4.516, 12.274], [4.886, 7.634, 9.383], [10.026, 8.776, 5.226], [5.055, 3.831, 5.96], [6.327, 2.682, 9.558], [9.507, 8.854, 14.193], [8.08, 2.36, 7.667], [5.4, 6.226, 10.004], [0.102, 5.811, 10.806], [1.316, 6.517, 9.99], [10.437, 7.407, 7.425], [6.171, 1.387, 11.828], [5.292, 5.45, 5.893], [2.692, 6.386, 6.244], [2.869, 1.163, 9.366], [8.342, 5.941, 8.853], [5.076, 6.327, 11.623], [9.448, 5.318, 9.794], [0.071, 2.704, 6.585], [8.96, 0.892, 5.608], [2.076, 3.92, 9.785], [1.851, 0.671, 12.003], [0.444, 4.557, 11.714], [0.985, 7.983, 10.776], [9.948, 10.167, 6.076], [8.339, 5.241, 7.412], [8.464, 3.611, 5.394], [7.405, 1.614, 8.943], [6.706, 9.389, 11.287], [3.229, 0.524, 12.799], [5.419, 3.779, 11.804], [4.161, 2.634, 6.578], [5.199, 0.071, 7.727], [8.218, 5.172, 5.793], [0.951, 0.298, 6.074], [2.693, 2.35, 5.906], [10.4, 7.28, 5.794], [2.547, 5.174, 7.337], [3.906, 0.121, 8.705], [10.492, 8.77, 9.714], [8.208, 7.57, 8.694], [5.4, 6.366, 7.26], [3.919, 6.022, 5.21], [6.625, 0.3, 8.435], [1.715, 1.569, 8.235], [3.887, 2.06, 10.399], [4.995, 1.237, 6.601], [9.597, 8.398, 8.424], [3.162, 4.442, 8.665], [3.12, 7.67, 7.138], [1.366, 6.71, 5.392], [7.394, 0.297, 11.477], [8.589, 4.327, 17.885], [2.49, 9.268, 23.083], [2.491, 5.771, 23.088], [0.732, 3.891, 17.247], [4.765, 4.037, 18.954], [2.488, 2.268, 23.084], [10.23, 0.476, 18.964], [0.663, 5.728, 19.359], [7.422, 2.471, 17.739], [3.657, 2.305, 19.203], [2.107, 2.447, 15.49], [6.063, 5.744, 19.379], [11.111, 1.085, 17.256], [4.895, 4.021, 21.074], [7.898, 6.078, 15.528], [10.145, 4.026, 21.073], [3.641, 7.519, 22.659], [5.518, 9.252, 19.297], [0.899, 9.306, 19.464], [10.148, 7.518, 21.074], [3.448, 3.938, 17.257], [3.637, 0.519, 22.656], [7.416, 0.521, 21.27], [2.322, 2.178, 17.7], [1.055, 9.269, 21.554], [6.306, 5.77, 21.558], [4.742, 7.382, 18.87], [10.106, 7.699, 18.897], [10.142, 0.525, 21.071], [2.17, 4.021, 21.269], [10.181, 9.273, 23.022], [10.179, 2.273, 23.024], [8.357, 7.037, 18.459], [10.183, 5.77, 23.03], [10.974, 7.066, 17.181], [2.457, 5.698, 15.59], [2.147, 5.883, 17.609], [10.159, 3.889, 18.967], [7.42, 4.022, 21.268], [4.793, 5.255, 13.982], [1.005, 2.316, 19.422], [5.774, 7.224, 17.157], [4.891, 0.52, 21.074], [7.742, 5.77, 23.087], [4.932, 9.271, 23.032], [6.302, 0.79, 17.374], [10.414, 2.482, 15.636], [8.887, 0.521, 22.656], [4.911, 2.598, 14.93], [4.932, 5.768, 23.027], [8.891, 7.52, 22.658], [2.175, 7.52, 21.268], [3.638, 4.018, 22.658], [7.739, 2.272, 23.085], [7.422, 7.519, 21.27], [6.302, 2.272, 21.558], [7.741, 9.269, 23.084], [4.926, 0.642, 18.81], [3.17, 7.62, 17.625], [6.303, 9.269, 21.559], [8.943, 2.069, 19.013], [9.22, 9.499, 18.208], [1.052, 2.271, 21.555], [8.455, 2.104, 16.102], [8.889, 4.021, 22.657], [2.166, 0.52, 21.267], [3.483, 3.868, 15.218], [1.054, 5.771, 21.558], [6.145, 2.342, 19.441], [7.251, 5.811, 17.383], [4.897, 7.526, 21.077], [4.929, 2.27, 23.026], [9.855, 3.915, 14.493], [10.16, 5.908, 15.343], [7.549, 9.223, 16.327], [10.258, 7.149, 11.704], [3.487, 0.548, 17.337], [4.239, 0.357, 14.885], [3.517, 5.634, 19.144], [0.517, -0.208, 12.388], [5.838, 8.864, 14.192], [7.225, 3.434, 14.147], [4.369, 7.329, 15.31], [4.284, 9.016, 12.438], [1.351, 9.314, 16.044], [3.132, 8.906, 14.657], [6.097, 4.021, 17.317], [7.59, 7.652, 12.876]]}, "run_times": ["melt and quench of 2 cells with the learned potential PET-MAD, 64 runs (160 atoms): 1,966 to 6,242 s each on 4 vCPUs (AMD EPYC, Intel Xeon).", "r²SCAN relaxation, 128 runs (160 atoms): 118 to 1,112 s each on 16 vCPUs (AMD EPYC, Intel Xeon).", "HSE06 single point, 4 runs (160 atoms): 519 to 1,405 s each on 16 vCPUs (AMD EPYC, Intel Xeon)."]}